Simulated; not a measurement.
{"title": "Pt dissolved in NbAl₃", "series": ["Guests in NbAl₃, on the Al site", "Guests in NbAl₃, on the Nb site", "Pt in intermetallic compounds, on a host atom's site"], "method": "Plane-wave PAW DFT in our DFT code, in a neutral periodic cell of the ideal crystal, of fixed size, at 0 K, with no zero-point energy or spin–orbit coupling. The learned potential PET-OMat-S 1.0 proposed starting structures, and gives none of the values. r²SCAN relaxed them with quicker settings: a 2×2×2 k-mesh, a smearing of 0.2 eV, coarser grids, larger cores for a host's late metals, and plane waves that fade out around 390 eV. r²SCAN's energies are single points at those structures, on a 6×6×5 mesh (interpolated from a coarser one) with that cutoff at 570 eV and a search for lower electronic and magnetic states, and are extrapolated from a smearing of 0.1 eV to none. PBEsol, RPBE and optB86b-vdW gave single points on the coarse mesh, with spin only where r²SCAN has moments and with those structures stretched to each one's own lattice, and take r²SCAN's correction for the mesh.", "definitions": "A solution energy is that of putting one guest atom in the crystal, and is positive where that costs energy. The guest comes from face-centred cubic Pt. A removed host atom goes to a reservoir at either of two limits. Each is where the host meets that pure element (body-centred cubic Nb; face-centred cubic Al) or, if that comes first, where the other element's vacancies cost nothing. Each method has its own limits, which are named as in r²SCAN. These are outer bounds, which ignore antisites, the host's other compounds and any that the guest would form. A relaxation volume is by how much the defect would swell the crystal at a fixed shape (which the bulk modulus also assumes), from the cell's pressure. The strain energy is roughly what that swelling would take off the solution energy, and hasn't been taken off. A route's highest saddle includes the making of any vacancy, and so is its activation energy in equilibrium, along its easiest direction. Routes and sites that aren't listed aren't compared, and may be lower.", "known_errors": "These solution energies haven't been checked against measurements. In compounds, activation energies were on average 51% off the measured ones, and 9 of 10 were too high. That misses our mark for the values. In tests, a final mesh 1.6 times as dense moved 9 solution energies by 0.03 eV on average (0.9% of their size, and 0.06 eV at most). Cells of twice the size moved 15 solution energies by 0.05 eV on average (1.4% of their size, and 0.19 eV at most). VASP in our DFT code's place moved 9 solution energies by 0.01 eV on average (0.3% of their size, and 0.03 eV at most).", "host": {"name": "NbAl₃", "structure": "TiAl₃ type", "space_group": "I4/mmm (139)", "r²SCAN lattice constants, Å": [3.835, 3.835, 8.579], "r²SCAN bulk modulus, GPa": 136, "supercell": "108 sites, at least 11.5 Å from their images", "formation energy, eV per atom": {"r²SCAN": -0.48, "PBEsol": -0.42, "RPBE": -0.42, "optB86b-vdW": -0.42}, "r²SCAN mean Bader charges, e": {"Nb": -0.59, "Al": 0.2}, "r²SCAN chemical potentials, in eV from the pure elements'": {"Nb-rich": {"Nb": 0.0, "Al": -0.64}, "Al-rich": {"Nb": -1.93, "Al": 0.0}}}, "sites": {"on the Nb site": {"solution energy, eV": {"against pure Nb": {"r²SCAN": 0.54, "PBEsol": 0.33, "RPBE": 0.31, "optB86b-vdW": 0.35}, "Nb-rich": {"r²SCAN": 0.54, "PBEsol": 0.33, "RPBE": 0.31, "optB86b-vdW": 0.35}, "Al-rich": {"r²SCAN": -1.39, "PBEsol": -1.36, "RPBE": -1.37, "optB86b-vdW": -1.33}}, "agreement": "r²SCAN, PBEsol, RPBE and optB86b-vdW put its value against pure Nb from 0.31 to 0.54 eV, a spread of 43% of r²SCAN's value.", "in r²SCAN": {"guest's nearest atoms' distances, Å": {"Al": [2.52, 2.65, 2.66, 2.79, 2.79, 2.8, 2.8, 2.83, 3.0, 3.0, 3.01, 3.01]}, "guest's Bader charge, e": -2.97, "guest's Bader volume, Å³": 29.8, "guest's moment, μB": 0.0, "relaxation volume, Å³": -1.5, "those distances in the perfect crystal, Å": {"Al": [2.71, 2.71, 2.71, 2.71, 2.88, 2.88, 2.88, 2.88, 2.88, 2.88, 2.88, 2.88]}, "guest's distance from the site, Å": 0.23, "largest move of a host atom, Å": 0.11, "strain energy of the fixed cell, eV": 0.0, "atoms around the guest (x y z from it, Å)": "Al 1.77 -1.79 0.00; Al 1.68 2.04 0.00; Al -2.05 -1.69 0.00; Al 1.79 0.15 -2.14; Al 1.79 0.15 2.14; Al -0.16 -1.80 -2.14; Al -0.16 -1.80 2.14; Al -2.01 1.99 0.00; Al -0.17 2.10 -2.13; Al -0.17 2.10 2.13; Al -2.12 0.15 2.13; Al -2.12 0.15 -2.13"}}, "on the Al site": {"solution energy, eV": {"against pure Al": {"r²SCAN": -0.55, "PBEsol": -0.68, "RPBE": -0.7, "optB86b-vdW": -0.65}, "Nb-rich": {"r²SCAN": -1.19, "PBEsol": -1.24, "RPBE": -1.25, "optB86b-vdW": -1.21}, "Al-rich": {"r²SCAN": -0.55, "PBEsol": -0.68, "RPBE": -0.7, "optB86b-vdW": -0.65}}, "agreement": "r²SCAN, PBEsol, RPBE and optB86b-vdW put its value against pure Al from -0.70 to -0.55 eV, a spread of 27% of r²SCAN's value.", "in r²SCAN": {"guest's nearest atoms' distances, Å": {"Al": [2.64, 2.64, 2.64, 2.64, 2.74, 2.74, 2.74, 2.74], "Nb": [2.96, 2.96, 2.96, 2.96]}, "guest's Bader charge, e": -3.17, "guest's Bader volume, Å³": 27.9, "guest's moment, μB": 0.0, "relaxation volume, Å³": 1.5, "those distances in the perfect crystal, Å": {"Al": [2.71, 2.71, 2.71, 2.71, 2.88, 2.88, 2.88, 2.88], "Nb": [2.88, 2.88, 2.88, 2.88]}, "guest's distance from the site, Å": 0.0, "largest move of a host atom, Å": 0.14, "strain energy of the fixed cell, eV": 0.0, "atoms around the guest (x y z from it, Å)": "Al 1.87 1.86 0.00; Al -1.87 1.86 0.00; Al -1.87 -1.87 0.00; Al 1.87 -1.87 0.00; Al 0.00 1.85 -2.02; Al 1.85 0.00 2.02; Al -1.85 0.00 2.02; Al 0.00 -1.85 -2.03; Nb 0.00 1.98 2.20; Nb 0.00 -1.98 2.20; Nb 1.98 0.00 -2.20; Nb -1.98 0.00 -2.20", "each Wyckoff site's energy over the lowest, with the quicker settings, eV": [["2b", 1.11], ["4d", 0.0]]}}}, "compared": {"Nb-rich": {"lowest of these sites": {"r²SCAN": "Al site", "PBEsol": "Al site", "RPBE": "Al site", "optB86b-vdW": "Al site"}, "each route's highest saddle over the guest on its lowest site, eV": {"by Al vacancies": {"r²SCAN": 4.15, "PBEsol": 4.11, "RPBE": 3.72, "optB86b-vdW": 3.89}}}, "Al-rich": {"lowest of these sites": {"r²SCAN": "Nb site", "PBEsol": "Nb site", "RPBE": "Nb site", "optB86b-vdW": "Nb site"}, "each route's highest saddle over the guest on its lowest site, eV": {"by Al vacancies": {"r²SCAN": 5.62, "PBEsol": 5.36, "RPBE": 4.95, "optB86b-vdW": 5.13}}}}, "run_times": ["r²SCAN relaxation of the perfect supercell, in our DFT code (108 atoms): 38 s on 16 vCPUs (AMD EPYC).", "r²SCAN single points at the full cutoff, on the fine mesh with a search for lower electronic states, and on the coarse mesh, in our DFT code, 3 runs (108 atoms): 33 to 44 s each on one H100.", "single points in PBEsol, RPBE, optB86b-vdW, in our DFT code, 3 runs (108 atoms): 9 to 13 s each on one H100.", "relaxations of a reference crystal or molecule in each functional, in our DFT code, 8 runs (1 to 4 atoms): 6 to 172 s each on 8 vCPUs (AMD EPYC, Intel Xeon 6975P-C, Intel Xeon Platinum 8259CL).", "a search for single sites' forms with the learned potential PET-OMat-S 1.0, which only proposes structures, 2 runs (108 atoms): 54 to 66 s each on 4 vCPUs (AMD EPYC).", "r²SCAN relaxations of one site, in our DFT code, 2 runs (108 atoms): 113 to 126 s each on 8 vCPUs (Intel Xeon 6975P-C)."]}